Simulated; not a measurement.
{"formula": "SrNiTeO6", "space_group": "P312", "property": "infrared spectrum", "method": {"name": "r²SCAN+U (U = 2.4 eV on Ni), from the harmonic vibrations at Γ and the Born charges", "program": "dft", "known_error": "In our tests of r²SCAN on 200 measured infrared and Raman lines of 41 crystals, half of the frequencies were within 1.6% and nine in ten within 7%, soft ones worst, but no intensity was compared with a measurement."}, "notes": ["By symmetry, the optical modes are 3A1, seen in Raman spectra alone; 5A2, seen in infrared spectra alone; and 8E, seen in both Raman and infrared spectra.", "Only a few kinds of bond are examined in naming a mode's motion, so it may also stretch others.", "The lines are at their harmonic, transverse frequencies. Stability away from Γ wasn't calculated. Intensities are areas, averaged over directions and for a mole of the formula as it's written. A relative one has the largest as 100, and is null where symmetry forbids the line. Brackets give the direction of the field that is absorbed. Only the main shares of the kinetic energy are given.", "The values leave out spin–orbit coupling.", "The remaining notes are on the crystal's structure and ground state.", "In a compound of low-spin Fe, Co or Ni without moments, the gap in r²SCAN+U can be too wide as well as too narrow."], "values": {"infrared_active_lines": 13, "strongest_line_cm-1": 527, "its_intensity_km_per_mol": 2457, "total_intensity_km_per_mol": 4574, "highest_polar_longitudinal_frequency_cm-1": 718, "lines": [{"frequency_cm-1": 125, "symmetry": "E (⊥ c)", "relative_intensity": 6, "raman_active": true, "kinetic_energy": "Sr 76%"}, {"frequency_cm-1": 150, "symmetry": "A2 (∥ c)", "relative_intensity": 7, "raman_active": false, "kinetic_energy": "Sr 59%, O 32%"}, {"frequency_cm-1": 222, "symmetry": "A2 (∥ c)", "relative_intensity": 0, "raman_active": false, "kinetic_energy": "Te 51%, Ni 21%, O 17%"}, {"frequency_cm-1": 234, "symmetry": "E (⊥ c)", "relative_intensity": 5, "raman_active": true, "kinetic_energy": "O 97%"}, {"frequency_cm-1": 296, "symmetry": "A2 (∥ c)", "relative_intensity": 2, "raman_active": false, "kinetic_energy": "O 69%, Ni 24%"}, {"frequency_cm-1": 329, "symmetry": "E (⊥ c)", "relative_intensity": 20, "raman_active": true, "kinetic_energy": "O 71%, Te 27%"}, {"frequency_cm-1": 333, "symmetry": "A1", "relative_intensity": null, "raman_active": true, "kinetic_energy": "O 100%"}, {"frequency_cm-1": 380, "symmetry": "E (⊥ c)", "relative_intensity": 6, "raman_active": true, "kinetic_energy": "O 42%, Ni 41%, Te 17%"}, {"frequency_cm-1": 527, "symmetry": "E (⊥ c)", "relative_intensity": 100, "raman_active": true, "kinetic_energy": "O 69%, Ni 31%", "motion": "stretches Ni–O"}, {"frequency_cm-1": 540, "symmetry": "E (⊥ c)", "relative_intensity": 0, "raman_active": true, "kinetic_energy": "O 97%", "motion": "stretches Ni–O"}, {"frequency_cm-1": 592, "symmetry": "A2 (∥ c)", "relative_intensity": 1, "raman_active": false, "kinetic_energy": "O 86%", "motion": "stretches Ni–O"}, {"frequency_cm-1": 603, "symmetry": "E (⊥ c)", "relative_intensity": 10, "raman_active": true, "kinetic_energy": "O 95%", "motion": "stretches Te–O"}, {"frequency_cm-1": 608, "symmetry": "A1", "relative_intensity": null, "raman_active": true, "kinetic_energy": "O 100%", "motion": "stretches Ni–O"}, {"frequency_cm-1": 652, "symmetry": "A2 (∥ c)", "relative_intensity": 19, "raman_active": false, "kinetic_energy": "O 69%, Ni 20%", "motion": "stretches Te–O and Ni–O"}, {"frequency_cm-1": 703, "symmetry": "E (⊥ c)", "relative_intensity": 9, "raman_active": true, "kinetic_energy": "O 94%", "motion": "stretches Te–O"}, {"frequency_cm-1": 704, "symmetry": "A1", "relative_intensity": null, "raman_active": true, "kinetic_energy": "O 100%", "motion": "stretches Te–O"}]}, "structure": {"cell": {"a": 5.012, "c": 5.459}, "sites": [["Sr", "1a", 0, 0, 0], ["Ni", "1d", "1/3", "2/3", 0.5], ["Te", "1f", "2/3", "1/3", 0.5], ["O", "6l", 0.0079, 0.3811, 0.6956]], "relaxed_in": "r²SCAN+U (U = 2.4 eV on Ni)", "starting_structure": "a calculated one from the Alexandria database"}, "ground_state": {"method": "r²SCAN+U", "program": "dft", "energy_above_hull_meV_per_atom": 5, "magnetic_order": "none"}, "notes_on_the_results": {"notes": ["The Born charges, as means over directions and each element's atoms, are 2.86 for Sr, 2.12 for Ni, 4.65 for Te and −1.60 for O. A line's dipole needn't follow from the mean Born charges, since their principal values run from 2.48 to 3.61 for Sr, from 1.13 to 2.62 for Ni, from 1.99 to 5.98 for Te and from −2.56 to −0.78 for O."]}, "run_times": {"this_property": ["r²SCAN+U DFPT Γ-point phonons, permittivity and Born charges with their ground state (9 atoms, 150 k-points, further k-points of its own for the field's response): 28 s on 16 vCPUs (AMD EPYC)."]}}